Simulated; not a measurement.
{"property": "how strain changes a hop's barrier", "host": "hexagonal La2O3", "formula": "La2O3", "defect": "N on a site of O paired with a vacancy of O", "symbol": "N_O–v_O", "method": "Plane-wave PAW DFT, in a supercell of 120 sites with one k-point away from Γ, Gaussian smearing of 0.01 eV and no symmetry, at 0 K and without vibrations, dispersion or spin–orbit coupling. The starts are the lowest form and the highest saddle of the lowest path for long-range travel that a search with elastic bands had found in r²SCAN, without strain and with an older build. That path keeps the vacancy within 4.9 Å of the guest. r²SCAN relaxed the atoms to 0.005 eV/Å without strain, and to 0.01 at each strain of the series. The saddle, to twice those forces, came from a minimum-mode search that tested its curvature and order once but not its ends, and was mostly followed by relaxations across that mode and our own Newton steps along it. HSE06, PBEsol and DD-r²SCAN each moved the atoms again, without strain. Each method has its own lattice and elastic constants, and its cutoff's middle is 570 eV in r²SCAN, 510 eV in HSE06, 510 eV in PBEsol and 570 eV in DD-r²SCAN. DD-r²SCAN is a dielectric-dependent global hybrid on r²SCAN, whose 22.5% of exact exchange is the inverse of r²SCAN's optical permittivity. Each relaxed cell was searched for lower electronic states. A strained one starts from the unstrained structure and magnetic order, so another form may come lower under strain. Dipoles come from the stress less the perfect supercell's, averaged over the defect's own symmetry. Charged formation energies have Kumagai and Oba's correction, with r²SCAN's static permittivity and its slope in the strain. Their dipoles take the band edge's own slope, in place of the program's estimated offset. A barrier is a plain difference of energies.", "known_error": "This kind missed its check against measurements. The main methods missed five measured migration volumes, all small, by 93% of their mean size on average. Only one was in a host with a gap, germanium, where r²SCAN has the right sign but over twice the size. No saddle's anisotropy was checked. A migration volume can depend on the supercell's size, mostly in oxides and Ge. In r²SCAN a larger supercell changed 13 of 77 migration volumes by over 10% and 0.5 Å³, with a median of 19% among those. Ten of them were among the 32 in oxides, and two among the five in Ge.", "definitions": "Strain and stress are positive in tension. The conventional cell's a lies along x and its b in the plane of x and y, and tensors are listed as xx, yy, zz, yz, xz and xy. The elastic dipole is minus the formation energy's slope in the strain, with the atoms' chemical potentials fixed. The relaxation volume is that energy's slope in the pressure, where 1 Å³ is 6.24 meV/GPa. It's the crystal's change of volume at a fixed number of sites. An atom's listed neighbours are only its nearest, and may leave out bonds that are over about a tenth longer. So these volumes and the series leave out the new site that a vacancy's atom may take elsewhere, which its formation volume and enthalpy would include. A charged defect's values depend on where its electrons go, and have the Fermi level tied to the valence band's top unless they name the conduction band. Where a strain splits either edge, dipoles and slopes take its mean. In this host two valleys of the valence band's top are nearly level, so its slope is a blend of theirs. The barrier is the saddle's energy over the lowest form's, which needn't lie beside it, and leaves out the defect's formation. The migration dipole is the saddle's less the mean over the lowest form's orientations, and a positive migration volume means that pressure raises the barrier. Under biaxial strain the crystal is a film on the named plane with a free face, and under uniaxial stress a bar along the named direction with free sides, both by linear elasticity. Slopes are for the printed orientation under each equivalent plane or direction. The series takes at each sign the one that lowers the energy most, as if the defect could turn, and does so for the form and the saddle separately, so it gives the easiest copy of this hop, which needn't be enough for long-range travel. The barrier's slopes hold only while a strain splits the lowest form's orientations by less than kT.", "notes": ["Another saddle on the path lay within 0.15 eV of this one, and could become the highest under strain.", "Another form lay within 0.15 eV of the lowest, and could fall below it under strain.", "Another path's top lay within 0.15 eV of this saddle, and could come lower under strain.", "This charge needn't be the stable one at a given Fermi level.", "Without strain, one such path runs only within one plane, or any equivalent one, and the search found none as low that spreads further.", "PBEsol has no value for the saddle, since its spin was shared out differently.", "In r²SCAN the search for lower electronic states lowered the saddle by 0.12 eV, and the values are for that lower state.", "The series has no value for the saddle at a biaxial strain of +1% and a biaxial strain of +2%, since its run didn't finish."], "host_crystal": {"space_group": "P-3m1", "a_b_c_Å": {"r²SCAN": [3.935, 3.935, 6.127], "HSE06": [3.919, 3.919, 6.139], "PBEsol": [3.906, 3.906, 6.041], "DD-r²SCAN": [3.923, 3.923, 6.111]}, "volume_per_atom_Å3": {"r²SCAN": 16.43, "HSE06": 16.33, "PBEsol": 15.97, "DD-r²SCAN": 16.29}, "bulk_modulus_GPa": {"r²SCAN": 116, "HSE06": 117, "PBEsol": 117, "DD-r²SCAN": 121}, "elastic_constants_in_r²SCAN_GPa": {"C11": 212, "C12": 127, "C13": 85, "C14": 31, "C24": -31, "C33": 134, "C44": 64, "C56": 31, "C66": 43}, "band_gap_eV": {"r²SCAN": 4.23, "HSE06": 5.28, "PBEsol": 3.77, "DD-r²SCAN": 6.05}, "gap_under_pressure_meV_per_GPa": {"r²SCAN": 1.8, "HSE06": 5.2, "PBEsol": 2.1, "DD-r²SCAN": 3.0}}, "lowest_form": {"charge": -1, "net_spin_μB": 0, "structure_in_r²SCAN": {"point_group_within_0.1_Å": "m", "in_words": "One N has 4 La at 2.33 to 2.39 Å, and lies on a site of O, which in the perfect crystal has 4 neighbours at a mean 2.39 Å. A site of O, which in the perfect crystal has 6 neighbours at a mean 2.73 Å, is empty, with 6 La at 2.78 to 2.82 Å from its middle.", "nearest_atoms_Å": ["N 0.00 1.14 2.00", "La 0.00 3.39 2.61", "La -1.95 0.00 2.60", "La 1.95 0.00 2.60", "La 0.00 1.17 -0.38", "La -2.01 0.01 -3.53", "La 2.01 0.01 -3.53", "La -2.01 -2.31 -0.46", "La 2.01 -2.31 -0.46", "La 0.00 -3.47 -3.57"]}, "elastic_dipole_eV": {"r²SCAN": [10.5, 10.1, 4.7, -0.1, 0.0, 0.0], "HSE06": [10.5, 10.0, 6.2, -0.1, 0.0, 0.0], "PBEsol": [9.1, 8.7, 5.2, -0.1, 0.0, 0.0], "DD-r²SCAN": [10.6, 10.1, 6.1, -0.1, 0.0, 0.0]}, "relaxation_volume_Å3": {"r²SCAN": 9.4, "HSE06": 10.6, "PBEsol": 8.9, "DD-r²SCAN": 10.2}, "relaxation_volume_with_the_Fermi_level_at_the_conduction_band_Å3": {"r²SCAN": 9.1, "HSE06": 9.8, "PBEsol": 8.6, "DD-r²SCAN": 9.7}}, "saddle": {"charge": -1, "net_spin_μB": 0, "structure_in_r²SCAN": {"point_group_within_0.1_Å": "1", "in_words": "One N lies between the sites, with 3 La at 2.23 to 2.33 Å. A site of O, which in the perfect crystal has 6 neighbours at a mean 2.73 Å, is empty, with 6 La at 2.74 to 2.80 Å from its middle. A site of O, which in the perfect crystal has 4 neighbours at a mean 2.39 Å, is empty, with 4 La at 2.33 to 2.56 Å from its middle. The largest moments, in μB, are 0.22 on La, -0.22 on La, 0.19 on La and -0.18 on La.", "nearest_atoms_Å": ["N -0.01 0.10 0.30", "La -2.06 -0.09 -0.55", "La 2.04 -0.06 -0.59", "La 0.01 3.32 -0.57", "La 0.00 1.14 2.38", "La 0.03 1.08 -3.79", "La 0.00 -3.50 -0.62", "La 2.01 -2.35 2.48", "La -2.01 -2.36 2.48"]}, "Bader_charges_and_volumes_in_r²SCAN": "N -1.78 e and 18.5 Å³", "elastic_dipole_eV": {"r²SCAN": [10.9, 12.1, 8.5, 0.2, -0.3, -0.3], "HSE06": [10.3, 12.2, 10.1, 0.3, 0.0, 0.0], "DD-r²SCAN": [10.1, 12.6, 10.1, 0.0, 0.0, 0.0]}, "relaxation_volume_Å3": {"r²SCAN": 13.2, "HSE06": 14.4, "DD-r²SCAN": 14.0}, "relaxation_volume_with_the_Fermi_level_at_the_conduction_band_Å3": {"r²SCAN": 12.9, "HSE06": 13.6, "DD-r²SCAN": 13.5}}, "hop": {"largest_moves_between_its_ends": "N by (0.0, -2.2, 2.1) Å", "barrier_eV": {"r²SCAN": 1.72, "HSE06": 1.89, "DD-r²SCAN": 1.9}, "migration_dipole_eV": {"r²SCAN": [0.5, 1.7, 3.7, 0.2, -0.3, -0.3], "HSE06": [0.1, 2.0, 3.8, 0.3, 0.0, 0.0], "DD-r²SCAN": [-0.2, 2.2, 3.9, 0.0, 0.0, 0.0]}, "migration_volume_Å3": {"r²SCAN": 3.8, "HSE06": 3.8, "DD-r²SCAN": 3.8}, "slopes_of_the_barrier": {"meV_per_%_of_biaxial_strain": {"(0 0 1)": {"r²SCAN": 25, "HSE06": 25, "DD-r²SCAN": 30}}, "meV_per_%_of_strain_under_uniaxial_stress": {"[1 0 0]": {"r²SCAN": 16, "HSE06": 23, "DD-r²SCAN": 25}, "[1 1 0]": {"r²SCAN": 0, "HSE06": -5, "DD-r²SCAN": -4}, "[0 1 0]": {"r²SCAN": -3, "HSE06": -5, "DD-r²SCAN": -4}}}, "classical_rates_with_an_assumed_prefactor_of_1e13_per_s": {"at_400_°C": {"log10_of_hops_per_s": {"r²SCAN": 0.2, "HSE06": -1.2, "DD-r²SCAN": -1.2}, "factor_at_1_GPa_of_pressure": {"r²SCAN": 0.66, "HSE06": 0.67, "DD-r²SCAN": 0.66}, "range_of_the_methods_in_decades": 1.4}}}, "agreement_of_the_methods": "Each of the defect's volumes and slopes has 3 to 4 methods. Of the 7 that aren't close to zero, they agree on every sign, and their range is a median 13% of the largest size.", "series_in_r²SCAN": {"hydrostatic_pressure": {"volume_change_%": [-1.5, 0.0, 1.5], "pressure_GPa": [1.79, 0.0, -1.68], "lowest_form": {"mean_distance_from_N_to_its_4_nearest_La_Å": [2.339, 2.346, 2.354], "mean_distance_from_an_empty_site_of_O_to_its_neighbours_Å": [2.772, 2.794, 2.817]}, "saddle": {"mean_distance_from_N_to_its_3_nearest_La_Å": [2.262, 2.268, 2.275], "mean_distance_from_an_empty_site_of_O_to_its_neighbours_Å": [2.598, 2.614, 2.63]}, "barrier_eV": [1.759, 1.716, 1.675]}, "biaxial_strain_on_(0 0 1)": {"strain_%": [-2.0, -1.0, 0.0, 1.0, 2.0], "stress_GPa": [-5.02, -2.41, 0.0, 2.2, 4.2], "volume_change_per_unit_strain": 0.73, "lowest_form": {"mean_distance_from_N_to_its_4_nearest_La_Å": [2.329, 2.337, 2.346, 2.356, 2.366], "mean_distance_from_an_empty_site_of_O_to_its_neighbours_Å": [2.781, 2.788, 2.794, 2.802, 2.809]}, "saddle": {"mean_distance_from_N_to_its_3_nearest_La_Å": [2.26, 2.263, 2.268, null, null], "mean_distance_from_an_empty_site_of_O_to_its_neighbours_Å": [2.588, 2.6, 2.614, null, null]}, "barrier_eV": [1.638, 1.684, 1.716, null, null]}, "uniaxial_stress_along_[1 0 0]_unless_another_is_named": {"strain_%": [-1.0, 0.0, 1.0], "stress_GPa": [-0.89, 0.0, 0.87], "volume_change_per_unit_strain": 0.14, "lowest_form": {"direction": ["[1 1 0]", null, "[1 0 0]"], "mean_distance_from_N_to_its_4_nearest_La_Å": [2.345, 2.346, 2.348], "mean_distance_from_an_empty_site_of_O_to_its_neighbours_Å": [2.793, 2.794, 2.796]}, "saddle": {"direction": ["[1 0 0]", null, "[0 1 0]"], "mean_distance_from_N_to_its_3_nearest_La_Å": [2.264, 2.268, 2.269], "mean_distance_from_an_empty_site_of_O_to_its_neighbours_Å": [2.609, 2.614, 2.615]}, "barrier_eV": [1.696, 1.716, 1.71]}}, "run_times": ["r²SCAN relaxation and search for lower states of the perfect supercell, in the DFT code (120 atoms): 177 s on 8 vCPUs (AMD EPYC).", "r²SCAN relaxation and search for lower states, in the DFT code (119 atoms): 556 s on 8 vCPUs (Intel Xeon).", "r²SCAN relaxations and searches for lower states under strain of the perfect supercell, in the DFT code, 5 runs (120 atoms): 315 to 698 s each on 8 vCPUs (AMD EPYC).", "r²SCAN relaxations and searches for lower states under strain, in the DFT code (119 atoms): 8,230 s on 8 vCPUs (Intel Xeon).", "r²SCAN saddle search and search for lower states, in the DFT code (119 atoms): 19,996 s on 8 vCPUs (Intel Xeon).", "r²SCAN saddle searches and searches for lower states under strain, in the DFT code (119 atoms): 29,911 s on 8 vCPUs (Intel Xeon).", "HSE06 relaxation and search for lower states of the perfect supercell, in the DFT code (120 atoms): 48 s on one H200.", "HSE06 relaxation and search for lower states, in the DFT code (119 atoms): 40 s on one H100.", "HSE06 saddle search and search for lower states, in the DFT code (119 atoms): 90 s on one H100.", "PBEsol relaxation and search for lower states of the perfect supercell, in the DFT code (120 atoms): 154 s on 8 vCPUs (AMD EPYC).", "PBEsol relaxation and search for lower states, in the DFT code (119 atoms): 285 s on 8 vCPUs (AMD EPYC).", "PBEsol saddle search and search for lower states, in the DFT code (119 atoms): 3,841 s on 8 vCPUs (AMD EPYC).", "DD-r²SCAN relaxation and search for lower states of the perfect supercell, in the DFT code (120 atoms): 39 s on one H200.", "DD-r²SCAN relaxation and search for lower states, in the DFT code (119 atoms): 46 s on one H100.", "DD-r²SCAN saddle search and search for lower states, in the DFT code (119 atoms): 114 s on one H100."]}